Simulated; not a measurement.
{"formula": "CsKNaF3", "space_group": "P2_1/m", "property": "band gap", "method": {"name": "HSE06, without phonons or spin–orbit coupling, but for the values that name the coupling", "program": "dft"}, "values": {"band_gap_eV": 7.7, "gap_type": "direct", "valence_top_at": "Γ", "conduction_bottom_at": "Γ", "least_direct_gap_eV": 7.7, "band_gap_with_spin_orbit_eV": 7.69}, "structure": {"cell": {"a": 6.507, "b": 3.92, "c": 9.214, "beta": 102.63}, "sites": [["Cs", "2e", 0.1555, 0.25, 0.1831], ["K", "2e", 0.7369, 0.25, 0.4446], ["Na", "2e", 0.3763, 0.25, 0.8591], ["F", "2e", 0.0715, 0.25, 0.6725], ["F", "2e", 0.5347, 0.25, 0.6654], ["F", "2e", 0.6904, 0.25, 0.0386]], "relaxed_in": "r²SCAN", "starting_structure": "a calculated one from the Alexandria database"}, "ground_state": {"method": "r²SCAN", "program": "dft", "energy_above_hull_meV_per_atom": 35, "band_gap_eV": 6.47, "magnetic_order": "none"}, "notes_on_the_results": {"notes": ["The gap with spin–orbit coupling is HSE06's, less the 0.01 eV that the coupling takes from the gap in r²SCAN on this structure."], "on_the_method": {"known_error": "In our tests on 19 halides to which it gave over 6 eV, HSE06 was 2 eV narrower than the measured gap on average."}}, "run_times": {"this_property": ["HSE06 single point with band energies (12 atoms, 30 k-points, bands at 7 k-points): 11 s on 16 vCPUs (Intel Xeon).", "r²SCAN+SOC single point with band energies (12 atoms, 48 k-points, with a search for the band edges over many further k-points): 10 s on 16 vCPUs (Intel Xeon).", "Together these used 5.6 vCPU-minutes.", "Of these, the runs added for a study of the band edges with spin–orbit coupling (methods run: r²SCAN+SOC) used 2.7 vCPU-minutes.", "A calculation may also rest on runs that weren't added for it."]}}